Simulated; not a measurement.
{"formula": "Cr2C", "space_group": "Pbcn", "property": "Bader charges", "method": {"name": "r²SCAN, with Bader's analysis of the density", "program": "our DFT code", "known_error": "In our tests on over 100 crystals, our DFT code's and VASP's mean charges of an element differed by 0.01 e in the median, and by about 0.3 e at most, in perchlorates, where our DFT code's match a calculation with all the electrons."}, "notes": ["A Bader charge is not an oxidation state: in a salt it's usually smaller, and in an alloy it also counts how the atoms share the space.", "Our own script averages the atoms' charges, and gives any maximum of the density on a bond between two like atoms of a non-metal or metalloid to those atoms.", "Electrons between the atoms, as in an electride, count as an atom's unless the density has a maximum there.", "The remaining notes are on the crystal's structure and ground state.", "r²SCAN puts the magnetic metals Cr, Fe and Co too low in energy beside many of their compounds, so one that has been made can seem unstable, most of all where that element is among its competing phases.", "r²SCAN can give a metal moments that are too large, or that the real one lacks, and can choose the wrong order."], "caution": "The crystal's structure or ground state is in some doubt; see the notes after the results.", "structure": {"cell": {"a": 4.524, "b": 5.611, "c": 4.99}, "sites": [["Cr", "8d", 0.2381, 0.103, 0.0741], ["C", "4c", 0, 0.3558, 0.25]], "relaxed_in": "r²SCAN", "starting_structure": "a calculated one from the Alexandria database"}, "values": {"mean_charges_e": {"Cr": 0.87, "C": -1.74}, "mean_basin_volumes_Å3": {"Cr": 10.5, "C": 10.7}}, "ground_state": {"method": "r²SCAN", "program": "our DFT code", "energy_above_hull_meV_per_atom": 5, "magnetic_order": "antiferromagnetic"}, "notes_on_the_results": {"notes": ["The remaining notes are on the crystal's structure and ground state.", "Learned potentials relaxed some other structures of this formula and put them higher, and DFT didn't calculate them, so one may still be lower."]}, "run_times": {"this_property": ["Our DFT code, r²SCAN single point with Bader charges (12 atoms, 672 k-points, spin-polarised): 76 s on 16 vCPUs (AMD EPYC)."]}}